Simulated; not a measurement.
{"title": "H• breaking the Ge–Si dimer bond of (*Si)₂(*SiF)GeF, from the Ge side, on Si₀.₅Ge₀.₅(100)-(2×1), with one F on each dimer atom, at site 3", "sort": "a radical's attack on a dimer bond", "process": "chemical etching, by neutral molecules or atoms in a vacuum, with no ions, light or solvent", "equation": "(*Si)₂(*SiF)GeF + H(g) → (*Si)₂GeHF + *SiF•", "notation": "A star marks an atom that is bound to the rest of the solid, a dot a dangling bond, and (g) one molecule or atom in the gas.", "surface": "Si₀.₅Ge₀.₅(100)-(2×1), with one F on each dimer atom. It was made from the H-ended face, with F in place of each H.", "molecules": ["H, hydrogen atom"], "series": [{"series": "A radical breaks one of a surface atom's bonds (the surface: Si₀.₅Ge₀.₅(100)-(2×1), with one F on each dimer atom; the site: 3; the bond: to *SiF (a dimer bond); the atom's end groups: F; the atom's bonds to the solid: 3; the atom that the radical attacks: the reacting one)", "what_changes": "the etchant", "here": "H"}, {"series": "A radical breaks one of a surface atom's bonds (the etchant: H; the surface: Si₀.₅Ge₀.₅(100)-(2×1), with one F on each dimer atom; the site: 3; the atom's end groups: F; the atom's bonds to the solid: 3; the atom that the radical attacks: the reacting one; the kind of bond: one to the solid)", "what_changes": "the bond", "here": "to *SiF (a dimer bond)"}, {"series": "A radical breaks one of a surface atom's bonds (the etchant: H; the atom's end groups: F; the atom's bonds to the solid: 3; the atom that the radical attacks: the reacting one; the kind of bond: one to the solid)", "what_changes": "the surface and its site, and where an atom has unlike bonds the one that breaks", "here": "Si₀.₅Ge₀.₅(100)-(2×1), with one F on each dimer atom; site 3; (*Si)₂(*SiF)GeF; bond to *SiF (a dimer bond)"}, {"series": "A radical breaks one of a surface atom's bonds (the etchant: H; the surface: Si₀.₅Ge₀.₅(100)-(2×1), with one F on each dimer atom; the site: 3; the atom's end groups at first: F; the atom that the radical attacks: the reacting one; the kind of bond: one to the solid; the earlier steps' gas: F₂)", "what_changes": "the number of earlier steps on that atom, and where an atom has unlike bonds the one that breaks", "here": "0, (*Si)₂(*SiF)GeF, bond to *SiF (a dimer bond)"}, {"series": "A radical breaks one of a surface atom's bonds (the etchant: H; the surface: Si₀.₅Ge₀.₅(100)-(2×1), with one X on each dimer atom; the site: atom 50, (*Si)₂(*SiX)GeX; the bond: to *SiX (a dimer bond); the atom's end groups: X; the atom's bonds to the solid: 3; the atom that the radical attacks: the reacting one)", "what_changes": "the halogen X", "here": "F"}], "method": {"slab": "The slab was cut from the bulk crystal, with 7 atomic layers and an H-capped back. The lowest 2 layers and their H are held. For this record DFT relaxed all but the 32 held atoms of the slab's 80 (Ge₂₈Si₂₈H₁₆F₈), in a periodic cell of 11.07 by 11.07 Å at 90° (1.22 nm²) that is 25 Å high.", "dft": "Plane-wave PAW DFT, with a cutoff of 570 eV (around which the plane waves fade out), a 2×2 mesh of k-points shifted from Γ by 0.5 and 0.5 of a step, Gaussian smearing of 0.01 eV and a dipole correction. Each gas is one molecule in a box, at the same cutoff. Structures were converged on r²SCAN+rVV10's own forces, to 0.03 eV/Å unless a doubt says otherwise, by our optimiser, in which a learned potential only chooses the next point. Each energy is then a single point with a search for lower electronic states, magnetic ones included. The values in HSE06-D3(BJ), rev-vdW-DF2 and RPBE are such single points on r²SCAN+rVV10's structures, and not those methods' own minima or saddles. RPBE has no dispersion term, so can put a state that dispersion binds, as it does a large adsorbed molecule, far too high.", "search": "Paths were searched with the potential PET-MAD (PET-MAD-S 1.6, learned from r²SCAN without spin), with D3(BJ) added. From 1 choice of reacting atoms it relaxed 80 poses with the bonds half made, tried to climb from 3 of them to saddles, and drove the bonds from 26 other starts, and found 0 paths. The lowest paths, if any, were then tried in DFT. A lower path, or another reaction altogether, may exist. Any barrier between the gas and the path's start wasn't searched for in DFT. Beside those counts, a second search from 24 new starts, with another learned potential, offered DFT no further path. Paths that begin after some other reaction were refused. The lowest product was also sought by a second search, from new starts. Products with no other broken bond were also sought from every side of the bond. The searches for paths gave DFT none of this step. In a further try DFT led the etchant to the bond along 5 open lines, which PET-MAD had helped to choose. On a line, one of the etchant's atoms was held near points 0.2 Å apart while the rest relaxed roughly, and was then let go. Saddles were sought freely from the humps of any line that ended as asked. Of 5 starts, 2 gave the step's new bonds with no other change, and 3 took the etchant to another atom or bond. The path that is given came from that try.", "clusters": "A value “on a cluster” is the slab's in HSE06-D3(BJ), plus the named method's less HSE06-D3(BJ)'s on H13F2Ge5Si4, which is cut from each structure around the reacting atoms, with H on its 12 cut bonds. A gas is its own cluster. Those runs are the DFT code's, all-electron and scalar-relativistic, with the functionals in x2c-TZVPPall with added diffuse functions, and with no counterpoise correction. Whatever the cluster leaves out, such as most of a molecule's binding by dispersion, stays the hybrid's. As a test of the cut, the change from r²SCAN+rVV10 to HSE06-D3(BJ) in the reaction energy differs by 0.03 eV between cluster and slab, or 2% of that value.", "zero_point_terms": "They are harmonic, from the vibrations of 9 atoms at and around the reacting bonds, with all the others held.", "warnings": "The optimiser's points go through the program's interface for dynamics, which can warn of a trajectory's energy whenever the search jumps to an unrelated structure. A real change of electronic state at a given structure shows against its single point, and is then listed as a doubt."}, "known_errors": ["For five abstractions of H from silanes and germane by H or Br atoms in the gas, whose measured activation energies are 0.03 to 0.22 eV, r²SCAN+rVV10 and HSE06-D3(BJ) gave no barrier, and CCSD(T) on r²SCAN+rVV10's paths was 67% too low, so all missed our mark. The highest step of one atom's removal didn't predict the measured activation energies of eight whole etches of Si and SiO₂, and missed our mark. Three of those, all by halogens or their atoms, had a stage for which no path to a stable product was found, and the other five were off by 0.8 eV on average (about 80%).", "In a random 44 steps with a whole barrier, a harder search from another seed moved that by a mean 0.04 eV (3%), and lowered no highest saddle by over 0.05 eV, but in two it found only a barrier 0.3 or 0.5 eV (5 or 48%) higher. Of eight with a partial or stray path, it lowered one by 1.05 eV (75% of those barriers' mean). Of 11 with no barrier, it gave a saddle in one. ", "Energies are electronic ones, extrapolated to no smearing, with no zero-point, thermal or entropy terms and no spin–orbit coupling. They hold for this slab and coverage, and the slab's size wasn't varied for this case."], "doubts": ["Semilocal DFT spreads an unpaired electron too widely, which usually lowers a radical's barriers, and can remove them.", "The alloy is one random arrangement, with each layer half Ge and every dimer Si–Ge, whereas Ge gathers at a real face."], "reacting_bonds": {"mechanism_searched": "The radical binds to the reacting Ge atom, and the bond parts. An attack on the bond's other atom is another step.", "site_and_mechanism": "directly", "bonds_to_form": ["Ge50–H81"], "bonds_to_break": ["Ge50–Si53"]}, "outcome": "No barrier was found along this path. DFT followed it to the reacted state. It starts 0.04 eV below the reactants apart, with the gas's nearest atom 2.7 Å from one of the surface's. The etchant was led in along one line, and was let go 2.0 Å from the atom at which it was aimed. From any point to a later one the energy rose by no more than 0.01 eV. A free etchant may well be drawn to another atom first.", "values": [{"quantity": "barrier from the path's start to its end", "definition": "No saddle was found, in r²SCAN+rVV10. The other methods didn't test that.", "eV": {"r²SCAN+rVV10": 0.0}}, {"quantity": "reaction energy", "definition": "The energy of the path's end less that of the reactants apart. It's negative where the step releases energy. The product is the minimum in which this path ends, and may not be the lowest.", "eV": {"r²SCAN+rVV10": -1.44, "HSE06-D3(BJ)": -1.33, "rev-vdW-DF2": -1.48, "RPBE": -1.09, "ωB97M-V on a cluster": -1.35}, "agreement": "The slab's 3 methods with dispersion agree on the sign, and span 0.15 eV, or 10% of r²SCAN+rVV10's value. RPBE, without dispersion, has the same sign as r²SCAN+rVV10.", "zero_point_term_to_add_eV": {"r²SCAN+rVV10": 0.19}}], "notes": ["A separate search over sites and conformers found no product of this equation alone that lies more than 0.05 eV below this path's."], "states": {"about": "All of these are r²SCAN+rVV10's, unless a key names another method. An atom's number is its place in the cell, and a bonded neighbour is any atom within about 1.3 times the sum of the covalent radii, which at a saddle can be a mere contact. Energies count from the surface before the step, with any arriving gas far away. Stiff vibrations are the harmonic ones above 1300 cm⁻¹, of the atoms around the reacting bonds alone. Bader's charges are left out where their basins were doubtful, and on a slab with covalent bonds between like atoms, where their signs can mislead. Löwdin's are on another scale, and are too positive by the electrons that their orbitals miss, as their mean shows. Atoms' moments are Hirshfeld's. A slab's gap and edges are those of the whole thin slab at its k-points, surface states and underside included, so they aren't the material's own. Those points omit Γ, so they can overstate even the slab's gap, and serve only to compare states. The dipole is the whole cell's, and is positive where its positive end is on top.", "in_order": [{"state": "the surface before the step", "is": "a minimum", "lengths_Å": {"Ge50–Si53": 2.46}, "bonded_neighbours_Å": {"Ge50": "F74 1.74, Si47 2.40, Si42 2.41, Si53 2.46", "Si53": "F77 1.59, Ge46 2.38, Ge45 2.39, Ge50 2.46"}, "loewdin_charges_e": {"Ge50": 0.53, "Si53": 0.78, "mean of all atoms": 0.04}, "gap_eV": {"r²SCAN+rVV10": 1.4, "HSE06-D3(BJ)": 1.82}, "band_edges_from_the_vacuum_eV": {"r²SCAN+rVV10": {"highest_filled": -7.02, "lowest_empty": -5.61}, "HSE06-D3(BJ)": {"highest_filled": -7.36, "lowest_empty": -5.54}}, "dipole_e_Å": -1.38}, {"state": "the arriving gas", "is": "an atom of H", "bonded_neighbours_Å": {"H81": "none"}, "loewdin_charges_e": {"H81": 0.0, "mean of all atoms": 0.0}, "moments_muB": {"molecule": 1.0, "H81": 1.0}}, {"state": "the path's start", "is": "no minimum, but the outer end of the line along which the etchant was led", "energy_eV": -0.04, "lengths_Å": {"Ge50–H81": 3.91, "Ge50–Si53": 2.46}}, {"state": "the path's end", "is": "a minimum", "energy_eV": -1.44, "lengths_Å": {"Ge50–H81": 1.53, "Ge50–Si53": 3.56}, "stiff_vibrations_per_cm": [2116], "bonded_neighbours_Å": {"Ge50": "H81 1.53, F74 1.79, Si47 2.39, Si42 2.40", "Si53": "F77 1.59, Ge46 2.37, Ge45 2.37", "H81": "Ge50 1.53"}, "loewdin_charges_e": {"Ge50": 0.58, "Si53": 0.74, "H81": 0.0, "mean of all atoms": 0.04}, "moments_muB": {"cell": 1.0, "Si53": 0.5}, "gap_eV": {"r²SCAN+rVV10": 1.16, "HSE06-D3(BJ)": 1.53}, "dipole_e_Å": -1.17}]}, "structures": {"about": "Positions in Å of the reacting groups and the atoms that hold them, with the vacuum along +z. The minima and saddles are r²SCAN+rVV10's. The slab is periodic in its plane, so two bonded atoms may be printed a cell apart.", "the path's start": "Si42 6.96 6.85 13.84; Ge45 9.67 4.22 13.86; Ge46 12.37 6.95 13.94; Si47 9.76 9.64 13.92; Ge50 8.81 7.77 15.08; Si53 10.54 6.03 15.15; F74 8.31 8.20 16.69; F77 10.88 5.62 16.65; H81 7.84 6.37 18.59", "the path's end": "Si42 6.95 6.84 13.83; Ge45 9.66 4.18 13.84; Ge46 12.40 6.96 13.93; Si47 9.77 9.65 13.91; Ge50 8.24 8.34 15.19; Si53 10.75 5.82 15.17; F74 6.97 9.58 15.45; F77 11.31 5.21 16.54; H81 8.60 7.92 16.61"}, "run_times": ["r²SCAN+rVV10 relaxation, with the learned potential PET-MAD choosing the steps, 4 runs (80 to 81 atoms): 42 to 451 s each on 16 vCPUs (AMD EPYC, Intel Xeon).", "r²SCAN+rVV10 single point, with a search for lower electronic states, 8 runs (80 to 81 atoms): 64 to 604 s each on 16 vCPUs (AMD EPYC, Intel Xeon).", "search for the step's paths with the learned potential PET-MAD and D3(BJ), 2 runs (81 atoms): 653 to 3,016 s each on 16 vCPUs (AMD EPYC).", "starts for a second search with the learned potential PET-MAD and D3(BJ), 2 runs (81 atoms): 76 to 180 s each on 8 vCPUs (AMD EPYC).", "searches for saddles and their ends with a learned potential, and not DFT, 2 runs (81 atoms): 49 to 83 s each on one shared H100.", "search for the lowest product with the learned potential PET-MAD and D3(BJ) (81 atoms): 136 s on 16 vCPUs (AMD EPYC).", "r²SCAN+rVV10 relaxation of a molecule in the DFT code, with the learned potential PET-MAD choosing the steps (1 atoms): 28 s on 8 vCPUs (AMD EPYC).", "r²SCAN+rVV10 single point of a molecule in the DFT code, with a search for lower electronic states (1 atoms): 33 s on 8 vCPUs (AMD EPYC).", "r²SCAN+rVV10 search for saddles and their ends in the DFT code, with the learned potential PET-MAD choosing the steps (81 atoms): 717 s on 16 vCPUs (AMD EPYC).", "rev-vdW-DF2 single point of a molecule in the DFT code, with a search for lower electronic states (1 atoms): 14 s on 8 vCPUs (AMD EPYC).", "RPBE single point of a molecule in the DFT code, with a search for lower electronic states (1 atoms): 9 s on 8 vCPUs (AMD EPYC).", "HSE06-D3(BJ) single point of a molecule in the DFT code, with a search for lower electronic states (1 atoms): 10 s on 8 vCPUs (AMD EPYC).", "rev-vdW-DF2 single point, with a search for lower electronic states, 3 runs (80 to 81 atoms): 61 to 281 s each on 16 vCPUs (AMD EPYC, Intel Xeon).", "RPBE single point, with a search for lower electronic states, 3 runs (80 to 81 atoms): 67 to 181 s each on 16 vCPUs (AMD EPYC, Intel Xeon).", "HSE06-D3(BJ) single point, with a search for lower electronic states, 2 runs (80 to 81 atoms): 24 to 27 s each on one H200.", "r²SCAN+rVV10 force constants by finite differences in the DFT code, 4 runs (80 to 81 atoms): 299 to 1,126 s each on 16 vCPUs (AMD EPYC).", "r²SCAN+rVV10 force constants by finite differences in the DFT code (1 atoms): 32 s on 8 vCPUs (AMD EPYC).", "single points of a molecule or a capped cluster in HSE06-D3(BJ), ωB97M-V, r²SCAN+rVV10, in a triple-zeta basis, in the DFT code, 5 runs (1 to 26 atoms): 4 to 131 s each on 8 vCPUs (AMD EPYC, Intel Xeon).", "search for open lines to the bond with the learned potential PET-MAD and D3(BJ) (81 atoms): 281 s on 16 vCPUs (AMD EPYC).", "r²SCAN+rVV10 search for a direct attack in the DFT code, with the learned potential PET-MAD choosing the steps, 5 runs (81 atoms): 840 to 3,260 s each on 16 vCPUs (AMD EPYC, Intel Xeon).", "first guesses at the step's saddles with the learned potential PET-MAD and D3(BJ) (81 atoms): 161 s on 16 vCPUs (AMD EPYC).", "relaxations with a learned potential, and not DFT (81 atoms): 29 s on one shared H100.", "checks of the proposed structures with the learned potential PET-MAD and D3(BJ) (81 atoms): 29 s on 8 vCPUs (AMD EPYC).", "search for an intact product with the learned potential PET-MAD and D3(BJ) (81 atoms): 341 s on 16 vCPUs (AMD EPYC).", "HSE06-D3(BJ) single point, with a search for lower electronic states (81 atoms): 899 s on 16 vCPUs (Intel Xeon)."]}